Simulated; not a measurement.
{"formula": "Mg5Tl2", "space_group": "Ibam", "property": "relaxed structure and formation energy", "method": {"name": "r²SCAN", "program": "our DFT code", "known_error": "On alloys and other crystals with few anions or none in our tests, it missed measured formation enthalpies by 0.05 eV per atom and volumes by 1.5% on average. Its competing phases and elements may have used one too. Put on one zero, their energies agreed within 0.13 meV per atom in nine of ten, but about one magnetic run in fifty ended in another state."}, "notes": ["A learned potential took the relaxation's first steps, and DFT finished it. No distortion of lower symmetry was looked for, except any that an order of spins or orbitals brings, so the crystal may be unstable against one.", "The values with spin–orbit coupling rest on a further run, with no atom moved. All the others leave it out. In our tests on six compounds, our DFT code and VASP differed by 0.01 eV per atom on average in the coupling's effect on the formation energy.", "The hull is built from a list of measured and predicted phases of these elements, in the same method. Most of those were relaxed by a learned potential and then loosely by DFT, which in a few left the potential's cell as it was.", "Without spin–orbit coupling, which lowers free atoms of Tl, Pb, Bi and Po, the cohesive energy is too high.", "The states at the Fermi level are averaged over about 0.1 eV.", "A label such as Mg1 counts that element's sites, in the structure's order.", "The formation energy is relative to hcp Mg and hcp Tl.", "Our list of phases has no other structure of this formula, so none was compared."], "structure": {"cell": {"a": 7.288, "b": 14.119, "c": 6.243}, "sites": [["Mg", "4a", 0, 0, 0.25], ["Mg", "8g", 0, 0.2318, 0.25], ["Mg", "8j", 0.1641, 0.4114, 0], ["Tl", "8j", 0.2313, 0.6216, 0]], "relaxed_in": "r²SCAN", "before_relaxation": {"source": "a calculated one from the Materials Project", "space_group": "Ibam", "cell": {"a": 7.333, "b": 14.036, "c": 6.214}, "sites": [["Mg", "4a", 0, 0, 0.25], ["Mg", "8g", 0, 0.2323, 0.25], ["Mg", "8j", 0.1624, 0.4122, 0], ["Tl", "8j", 0.2316, 0.6219, 0]]}}, "values": {"formation_energy_eV_per_atom": -0.06, "energy_above_hull_meV_per_atom": 0, "cohesive_energy_eV_per_atom": 1.88, "band_gap_eV": 0.0, "states_at_fermi_level_per_eV_per_atom": 0.34, "unenhanced_sommerfeld_coefficient_mJ_per_K2_per_mol_of_atoms": 0.8, "density_g_per_cm3": 5.48, "volume_Å3_per_atom": 22.94, "magnetic_order": "none", "formation_energy_with_spin_orbit_eV_per_atom": -0.096, "band_gap_with_spin_orbit_eV": 0.0, "states_at_fermi_level_with_spin_orbit_per_eV_per_atom": 0.34, "dimensions_of_bonding": 3, "is_polar": false, "nearest_neighbours_Å": {"Mg–Tl": 2.92}, "neighbours": {"Mg1": "4 Tl at 3.04 Å and 8 Mg (2 at 3.12, 4 at 3.16 and 2 at 3.27 Å) [cuboctahedron]", "Mg2": "4 Tl (2 at 2.95 and 2 at 3.09 Å) and 9 Mg at 3.12 to 3.68 Å", "Mg3": "4 Tl (1 at 2.92, 1 at 3.01 and 2 at 3.19 Å) and 7 Mg at 3.16 to 3.54 Å", "Tl": "10 Mg at 2.92 to 3.19 Å"}, "lowest_mixture_of_other_formulas": [{"formula": "Mg3Tl", "space_group": "R-3m", "share_of_atoms": 0.571, "formation_energy_eV_per_atom": -0.051, "structure_is_by_analogy": true}, {"formula": "Mg2Tl", "space_group": "P-62m", "share_of_atoms": 0.429, "formation_energy_eV_per_atom": -0.06}], "energy_above_that_mixture_meV_per_atom": -5}, "measured": ["Measured: density 5.43 g/cm³ (Mg5Ga2 type, powder, X-ray density)."], "notes_on_the_results": {"notes": ["The relaxed crystal is itself among the listed phases, one from the Materials Project, and the Materials Project or the COD lists a sample in its space group.", "No moments survive from a start with parallel spins."]}, "run_times": {"relaxation_and_ground_state": ["Our DFT code, r²SCAN single point, 2 runs (14 atoms): 14 s (120 k-points, light settings) and 24 s (32 k-points, spin-polarised) on 4 vCPUs (AMD EPYC).", "Our DFT code, r²SCAN single point, 2 runs (14 atoms): 9 s (300 k-points) and 9 s (120 k-points, spin-polarised, light settings) on 16 vCPUs (AMD EPYC).", "Our DFT code, r²SCAN relaxation, 2 runs (14 atoms, 4 steps): 9 s (135 k-points) and 13 s (300 k-points) on 16 vCPUs (AMD EPYC).", "Our DFT code, r²SCAN single point with band energies (14 atoms, 147 k-points, bands at 132 k-points): 15 s on 16 vCPUs (AMD EPYC).", "Our DFT code, r²SCAN single point with density of states (14 atoms, 64 k-points, 512-point k-mesh for the density of states): 9 s on 16 vCPUs (AMD EPYC).", "Our DFT code, r²SCAN+SOC single point with density of states (14 atoms, 64 k-points, 512-point k-mesh for the density of states): 41 s on 16 vCPUs (AMD EPYC).", "Together these used 31 vCPU-minutes."]}}